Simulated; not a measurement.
{"formula": "Bi6O8F", "space_group": "R-3", "property": "plasma frequency and Fermi velocity", "method": {"name": "r²SCAN", "program": "The DFT code and BoltzTraP2 26.3.1", "known_error": "In our tests on 28 metals, its plasma frequencies missed the measured ones by 13% in the median and were mostly too high, most of all in the magnets Fe and FeSn, at 1.7 and 2.6 times the measured."}, "notes": ["BoltzTraP2 interpolated the bands from 1150 irreducible k-points. The sums over the Fermi surface are at 300 K, without spin–orbit coupling. The plasma frequency is Drude's, unscreened. All electrons are taken to have one mean free path λ, which isn't calculated. Correlations that make electrons heavier are left out."], "structure": {"cell": {"a": 6.967, "c": 18.243}, "sites": [["Bi", "18f", 0.004, 0.3037, 0.5809], ["O", "6c", 0, 0, 0.3698], ["O", "18f", -0.0019, 0.3157, 0.4582], ["F", "3a", 0, 0, 0]], "relaxed_in": "r²SCAN", "starting_structure": "a calculated one from the Alexandria database"}, "values": {"plasma_frequency_eV": 2.36, "rms_fermi_velocity_1e5_m_per_s": 3.85, "resistivity_times_mean_free_path_1e-16_ohm_m2": 37.3, "lowest_plasma_frequency_eV": 2.31, "highest_plasma_frequency_eV": 2.48, "resistivity_times_mean_free_path_along_best_axis_1e-16_ohm_m2": 36.6, "resistivity_times_mean_free_path_along_worst_axis_1e-16_ohm_m2": 37.7}, "ground_state": {"method": "r²SCAN", "program": "dft", "energy_above_hull_meV_per_atom": 112, "magnetic_order": "none"}, "notes_on_the_results": {"notes": ["The plasma frequency is 2.31 eV in the ab plane and 2.48 along c, with a root mean square of 2.36. On their own k-mesh, these sums have 0.25 states per eV and atom at the Fermi level.", "The resistivity times λ is 37.7 × 10⁻¹⁶ Ω m² in the ab plane and 36.6 along c, with a harmonic mean of 37.3.", "The remaining notes are on the crystal's structure and ground state.", "The ground state's Fermi level lies about 0.6 eV above a gap of about 2.6 eV, with 1 electron between them for every 15 atoms.", "Spin–orbit coupling takes the ground state's density of states at the Fermi level from 0.24 to 0.36 per eV per atom."]}, "run_times": {"this_property": ["r²SCAN single point with band energies, 7 runs (15 atoms, 6×6×6 k-mesh): from 10 s (bands at 56 k-points) to 46 s (bands at 1,150 k-points) on 16 vCPUs, summing to 2.7 min.", "BoltzTraP2, band interpolation and Boltzmann transport, 4 runs (15 atoms, 3 bands): from 2 s (56 irreducible k-points) to 6 s (1,150 irreducible k-points) on 4 vCPUs (AMD EPYC), summing to 13 s.", "Together these used 44 vCPU-minutes."]}}